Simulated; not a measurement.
{"formula": "Sr2CaPd3Sb4", "space_group": "P-4m2", "property": "orbital make-up of the electronic states", "method": {"name": "r²SCAN+rVV10, with Löwdin's projections of the states", "program": "our DFT code", "known_error": "In our tests on 61 crystals, our DFT code and VASP agreed within 0.05 eV on a centre and 1 point on a share nine times in ten, but another choice of orbitals often changes a share by 10 to 60% of itself, and typically moves a centre by 0.1 eV, or by 0.3 for an early metal's d and 0.7 for a metal's p."}, "notes": ["Our DFT code projects the states on free atoms' orbitals, made orthogonal by Löwdin's method, and our own script averages over energy, so counts and shares are approximate.", "A shell's centre is the mean energy of the middle 80% of its filled states, over all its element's atoms, and its marks are the means around their 10% and 90% points. Its count includes its share of the bonds, so a formally empty shell has one too.", "Energies are from the Fermi level, and states are counted down to −12 eV, or −17 for Sb 5s and Sb 5p. A shell may have gaps between its marks, so its centre is a mean and needn't be a level. Weight in a distant band can pull a mark far out, and the centre too.", "Densities of states are of both spins, and are converged to about 5%, except beside narrow peaks and in dips. Those at the Fermi level are averaged over about 0.1 eV, so beside a steep edge they take in its tail.", "The rest of the states lies in shells that aren't named, such as most elements' outer s, or in no orbital, as between the atoms. Most metals' empty p shells aren't projected on, so their neighbours' counts and shares take in part of that weight.", "The empty d shells of Sr and Ca are projected on for the shares, and not for the counts.", "The d shells of Sr and Ca are wide enough to take in part of the neighbours' states, so their weight at the Fermi level can be too high.", "These states are calculated without spin–orbit coupling, which would split Sb 5p."], "structure": {"cell": {"a": 4.609, "c": 11.885}, "sites": [["Sr", "2g", 0, 0.5, 0.2656], ["Ca", "1a", 0, 0, 0], ["Pd", "1b", 0.5, 0.5, 0], ["Pd", "2g", 0, 0.5, 0.6186], ["Sb", "1c", 0.5, 0.5, 0.5], ["Sb", "1d", 0, 0, 0.5], ["Sb", "2g", 0, 0.5, 0.843]], "relaxed_in": "r²SCAN+rVV10", "starting_structure": "a calculated one from the Alexandria database"}, "values": {"filled_shells": {"Pd 4d": {"electrons_per_atom": 9.4, "centre_eV": -3.07, "lower_mark_eV": -4.6, "upper_mark_eV": -1.4}, "Sb 5s": {"electrons_per_atom": 1.7, "centre_eV": -9.35, "lower_mark_eV": -11.2, "upper_mark_eV": -4.3}, "Sb 5p": {"electrons_per_atom": 4.0, "centre_eV": -2.75, "lower_mark_eV": -5.4, "upper_mark_eV": -0.7}}, "states_at_the_fermi_level_per_eV_per_atom": 0.47, "mean_states_per_eV_per_atom_in_ranges_from_the_fermi_level": {"−1.5 to 0 eV": 0.62, "−0.3 to 0 eV": 0.37, "0 to 0.3 eV": 0.49, "0 to 1.5 eV": 0.23}, "shares_at_the_fermi_level_percent": {"Sb 5p": 47, "Pd 4d": 27, "Sr 4d": 9, "Ca 3d": 7, "Sb 5s": 4, "the rest": 5}, "states_at_the_fermi_level_per_eV_per_atom_of_its_element": {"Sr 4d": 0.22, "Ca 3d": 0.35, "Pd 4d": 0.43, "Sb 5s": 0.046, "Sb 5p": 0.55}}, "ground_state": {"method": "r²SCAN+rVV10", "program": "our DFT code", "energy_above_hull_meV_per_atom": 89, "magnetic_order": "none"}, "notes_on_the_results": {"notes": ["Within 1.5 eV of the Fermi level the density of states, per eV and atom and averaged over about 0.1 eV, is highest (0.91) at −1.45 eV. Within 1.5 eV of the Fermi level it is lowest (0.13) at +1.35 eV."]}, "run_times": {"this_property": ["Our DFT code, r²SCAN+rVV10 single point with density of states, 2 runs (10 atoms, 192 k-points, 1,176-point k-mesh for the density of states): 61 to 71 s each on 16 vCPUs (Intel Xeon).", "Of these, the runs added for the analysis of the shells (methods run: r²SCAN+rVV10) used 16 vCPU-minutes.", "Of these, the runs added for the analysis of the Fermi level (methods run: r²SCAN+rVV10) used 19 vCPU-minutes.", "A calculation may also rest on runs that weren't added for it."]}}